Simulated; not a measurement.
{"formula": "FeMoO4", "space_group": "P2/c", "property": "pair of antisites", "of": {"defect": "Fe and Mo on each other's sites", "charge": 0}, "method": {"name": "r²SCAN+U (U = 2.5 eV on Fe and 2.7 eV on Mo) supercell, relaxed in a fixed cell", "program": "dft", "known_error": "It wasn't checked against measurement; in our tests larger cells changed it by up to 0.52 eV, and may change it by more where the two atoms aren't neighbours or leave their sites."}, "notes": ["Only the neutral defect was calculated, though in a crystal with a gap a charged one may cost less.", "The remaining notes are on the crystal's structure and ground state.", "In our tests on oxides, the gap in r²SCAN with a U missed measured ones by 0.5 eV on average, and was about as often too wide as too narrow.", "r²SCAN+U can choose the wrong magnetic order, or give one to a crystal that really has none."], "caution": "Some of these results are doubtful; see the notes after them.", "structure": {"cell": {"a": 4.75, "b": 5.691, "c": 4.95, "beta": 90.4}, "sites": [["Fe", "2e", 0, 0.177, 0.25], ["Mo", "2f", 0.5, 0.6863, 0.25], ["O", "4g", 0.2452, 0.1237, 0.8952], ["O", "4g", 0.2871, 0.3909, 0.437]], "relaxed_in": "r²SCAN+U (U = 2.5 eV on Fe and 2.7 eV on Mo)", "starting_structure": "a calculated one from the Materials Cloud three-dimensional crystals database, as copied in the data set Massive Atomic Diversity"}, "values": {"energy_to_exchange_two_nearby_atoms_eV": null}, "ground_state": {"method": "r²SCAN+U", "program": "dft", "energy_above_hull_meV_per_atom": 10, "magnetic_order": "antiferromagnetic"}, "notes_on_the_results": {"notes": ["Those differ slightly, which adds to the error of any difference between the runs, and can by itself fail a check.", "Its energy isn't settled. It changes how the orbitals are filled over 5.1 Å away, so the supercell has left the crystal's state. In a supercell of 96 atoms that repeats every 11.1 Å, the calculation gave 1.36 eV for the exchange of Fe–Mo (3.67 Å). The swap is set against the supercell relaxed without it, which lies 0.09 eV under the undistorted crystal. The cell's net moment changed by 2.00 μB. A lone swap's energy in this crystal may be very different, so nothing here counts as a value. A learned potential (PET-OMat) gave DFT its first guess."]}, "run_times": {"this_property": ["The learned potential PET-OMat, relaxations of a supercell with an antisite pair (96 atoms, 4 defect positions): 58 s on 16 vCPUs (AMD EPYC).", "r²SCAN+U relaxation in a fixed cell, 5 runs (96 atoms, 9 k-points, spin-polarised): from 8.7 min (8 steps) to 20 min (19 steps) on 16 vCPUs (AMD EPYC), summing to 71 min.", "r²SCAN+U single point, 11 runs (spin-polarised): from 15 s (24 atoms, 64 k-points) to 8.0 min (96 atoms, 9 k-points) on 16 vCPUs, summing to 51 min.", "r²SCAN+U single point (24 atoms, 36 k-points, spin-polarised): 21 s on 4 vCPUs (AMD EPYC).", "r²SCAN+U single point, with its SCF unconverged, 4 runs (96 atoms, 9 k-points, spin-polarised): 18 to 20 min each on 16 vCPUs (AMD EPYC), summing to 76 min.", "r²SCAN+U single point, 4 runs (96 atoms, 9 k-points, spin-polarised): 25 to 38 min each on 32 vCPUs (AMD EPYC), summing to 2.2 h.", "r²SCAN+U relaxation in a fixed cell, with its SCF unconverged, 3 runs (96 atoms, 9 k-points, spin-polarised): 21 to 31 min each on 16 vCPUs (AMD EPYC), summing to 75 min.", "r²SCAN+U relaxation in a fixed cell, 3 runs (96 atoms, 9 k-points, spin-polarised): from 71 min (5 steps) to 3.6 h (14 steps) on 32 vCPUs (AMD EPYC), summing to 6.0 h.", "Together these used 336 vCPU-hours.", "Its runs, timed or not, include those on the perfect crystal."]}}